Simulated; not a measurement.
{"series": "Cu adatoms on faces of W", "what_changes": "the face", "about": "These values are gathered from the members' own records, and the series may have further members that aren't given here. A pair of members is compared in the methods that have both. The methods disagree on it if two put it in opposite orders, each by more than any stated margin, and it's otherwise too close to tell if one is within that margin. Signs are counted likewise. A percentage is null where the mean size is within the margin. Agreement between methods doesn't show that they're right.", "quantities": [{"quantity": "barrier for hopping, in the easiest direction, in eV", "methods_and_checks": ["Plane-wave PAW in the DFT code. Sites and paths were searched on a learned potential that was corrected to each member's first method, and were converged in every semilocal one, while any hybrid's values are single points. A barrier for hopping is the highest saddle on the lowest route that was found from the adatom's lowest site to a copy of it, less that site's energy. On flat faces, mostly of metals, r²SCAN+rVV10's barriers have a median error of 26% against 87 measurements, which misses our mark of 20%."], "members": [{"member": "W(100)", "note": "Its own record lists a doubt.", "r²SCAN+rVV10": 0.76, "PBEsol": 0.825, "RPBE": 0.506}, {"member": "W(110)", "r²SCAN+rVV10": 0.324, "PBEsol": 0.328, "RPBE": 0.258}, {"member": "W(211)", "note": "Its own record lists a doubt.", "PBEsol": 0.361, "r²SCAN+rVV10": 0.368, "RPBE": 0.296}], "agreement": {"margin": 0.02, "all methods": {"on_each_member's_sign": {"agree": 3, "disagree": 0}, "on_each_pair's_order": {"agree": 3, "disagree": 0}}, "PBEsol against r²SCAN+rVV10": {"on_each_member's_sign": {"agree": 3, "disagree": 0}, "on_each_pair's_order": {"agree": 3, "disagree": 0}, "mean_difference": 0.0207, "mean_absolute_difference_as_percent_of_the_mean_size": 5.2, "mean_absolute_difference_in_changes_between_members_as_percent_of_their_mean_size": 16.5}, "RPBE against r²SCAN+rVV10": {"on_each_member's_sign": {"agree": 3, "disagree": 0}, "on_each_pair's_order": {"agree": 3, "disagree": 0}, "mean_difference": -0.131, "mean_absolute_difference_as_percent_of_the_mean_size": 27.0, "mean_absolute_difference_in_changes_between_members_as_percent_of_their_mean_size": 43.1}}}, {"quantity": "barrier for hopping, in any other direction, in eV", "methods_and_checks": ["Plane-wave PAW in the DFT code. Sites and paths were searched on a learned potential that was corrected to each member's first method, and were converged in every semilocal one, while any hybrid's values are single points. A barrier for hopping is the highest saddle on the lowest route that was found from the adatom's lowest site to a copy of it, less that site's energy. On flat faces, mostly of metals, r²SCAN+rVV10's barriers have a median error of 26% against 87 measurements, which misses our mark of 20%."], "members": [{"member": "W(100)", "note": "Its own record lists a doubt.", "r²SCAN+rVV10": 0.814, "PBEsol": 0.858, "RPBE": 0.625}, {"member": "W(211)", "note": "Its own record lists a doubt.", "PBEsol": 0.956, "r²SCAN+rVV10": 0.936, "RPBE": 0.675}], "agreement": {"margin": 0.02, "all methods": {"on_each_member's_sign": {"agree": 2, "disagree": 0}, "on_each_pair's_order": {"agree": 1, "disagree": 0}}, "PBEsol against r²SCAN+rVV10": {"on_each_member's_sign": {"agree": 2, "disagree": 0}, "on_each_pair's_order": {"agree": 1, "disagree": 0}, "mean_difference": 0.032, "mean_absolute_difference_as_percent_of_the_mean_size": 3.7, "mean_absolute_difference_in_changes_between_members_as_percent_of_their_mean_size": 19.7}, "RPBE against r²SCAN+rVV10": {"on_each_member's_sign": {"agree": 2, "disagree": 0}, "on_each_pair's_order": {"agree": 1, "disagree": 0}, "mean_difference": -0.225, "mean_absolute_difference_as_percent_of_the_mean_size": 25.7, "mean_absolute_difference_in_changes_between_members_as_percent_of_their_mean_size": 59.0}}}, {"quantity": "adsorption energy, in eV", "methods_and_checks": ["Plane-wave PAW in the DFT code. Sites and paths were searched on a learned potential that was corrected to each member's first method, and were converged in every semilocal one, while any hybrid's values are single points. An adsorption energy is from the clean slab and the free atom, and is negative where the atom binds. Against 26 measured adsorption energies of metal atoms, nearly all on metals, r²SCAN+rVV10's median error is 26% (0.53 eV; always guessing the measured median gives 15%), and it binds too strongly in 21. That misses our mark of 10%."], "members": [{"member": "W(100)", "note": "Its own record lists a doubt.", "r²SCAN+rVV10": -4.326, "PBEsol": -4.313, "RPBE": -3.35}, {"member": "W(110)", "r²SCAN+rVV10": -3.934, "PBEsol": -3.89, "RPBE": -3.088}, {"member": "W(211)", "note": "Its own record lists a doubt.", "PBEsol": -4.288, "r²SCAN+rVV10": -4.311, "RPBE": -3.361}], "agreement": {"margin": 0.02, "all methods": {"on_each_member's_sign": {"agree": 3, "disagree": 0}, "on_each_pair's_order": {"agree": 2, "disagree": 0, "too_close_to_tell": 1}}, "PBEsol against r²SCAN+rVV10": {"on_each_member's_sign": {"agree": 3, "disagree": 0}, "on_each_pair's_order": {"agree": 2, "disagree": 0, "too_close_to_tell": 1}, "mean_difference": 0.0267, "mean_absolute_difference_as_percent_of_the_mean_size": 0.6, "mean_absolute_difference_in_changes_between_members_as_percent_of_their_mean_size": 7.9}, "RPBE against r²SCAN+rVV10": {"on_each_member's_sign": {"agree": 3, "disagree": 0}, "on_each_pair's_order": {"agree": 2, "disagree": 0, "too_close_to_tell": 1}, "mean_difference": 0.924, "mean_absolute_difference_as_percent_of_the_mean_size": 22.1, "mean_absolute_difference_in_changes_between_members_as_percent_of_their_mean_size": 33.2}}}]}